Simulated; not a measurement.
{"formula": "KRu2O8", "space_group": "C2/m", "property": "band gap", "method": {"name": "HSE06, without phonons or spin–orbit coupling", "program": "dft", "known_error": "In our tests HSE06 and r²SCAN disagreed on which magnets are half-metals, as on Co₂MnSi and Co₂FeSi, and we have no test of one spin's gap against measurement."}, "notes": ["HSE06 exaggerates a metal's splitting of the spins, and can make a half-metal of one that really has no such gap, or no moments.", "The calculation keeps the crystal's symmetry, so it could miss a gap that needs orbitals or charges to order, or atoms to pair.", "Spin–orbit coupling, which is left out, can open a gap in a partly filled 4d or 5d shell.", "An atomic sphere holds only a third to three quarters of a 4d or 5d ion's spin.", "The remaining notes are on the crystal's structure and ground state.", "Without a U, r²SCAN can turn an insulating oxide or halide with moments into a metal.", "r²SCAN can give a metal moments that are too large, or that the real one lacks, and can choose the wrong order."], "values": {"band_gap_eV": 0.0, "gap_of_one_spin_eV": 3.68, "sizes_of_the_largest_moments_within_atomic_spheres_μB": {"Ru": 0.21}}, "structure": {"cell": {"a": 10.837, "b": 5.48, "c": 6.82, "beta": 112.43}, "sites": [["K", "2a", 0, 0, 0], ["Ru", "4i", 0.2108, 0, 0.6973], ["O", "4i", 0.1602, 0, 0.4269], ["O", "4i", 0.3804, 0, 0.812], ["O", "8j", 0.1485, 0.2484, 0.7774]], "relaxed_in": "r²SCAN", "starting_structure": "a calculated one from the Alexandria database"}, "ground_state": {"method": "r²SCAN", "program": "dft", "energy_above_hull_meV_per_atom": 57, "band_gap_eV": 0.0, "magnetic_order": "ferromagnetic"}, "notes_on_the_results": {"notes": ["It is a half-metal in HSE06: the minority spin has a gap of 3.68 eV, with the Fermi level about 3.0 eV above the gap's lower edge.", "In r²SCAN it is a half-metal too.", "The remaining notes are on the crystal's structure and ground state.", "The ground state's Fermi level lies about 0.2 eV above a gap of about 2.5 eV, with 1 electron between them for every 11 atoms."]}, "run_times": {"this_property": ["HSE06 single point with band energies, 2 runs (11 atoms, 100 k-points, bands at 14 k-points, spin-polarised): 31 to 74 s each on 16 vCPUs.", "PBEsol+U single point, 4 runs (11 atoms, 16 k-points, spin-polarised): 7 to 14 s each on 4 vCPUs (Intel Xeon), summing to 36 s.", "PBEsol+U search for the lowest filling of the orbitals (11 atoms, 16 k-points, spin-polarised, light settings): 2.2 min on 4 vCPUs (Intel Xeon).", "Together these used 39 vCPU-minutes."]}}